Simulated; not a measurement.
{"formula": "Cs5BiMo4O16", "space_group": "C2/c", "property": "orbital make-up of the electronic states", "method": {"name": "r²SCAN, with Löwdin's projections of the states", "program": "our DFT code", "known_error": "In our tests on 61 crystals, our DFT code and VASP agreed within 0.05 eV on a centre and 1 point on a share nine times in ten, but another choice of orbitals often changes a share by 10 to 60% of itself, and typically moves a centre by 0.1 eV, or by 0.3 for an early metal's d and 0.7 for a metal's p."}, "notes": ["Our DFT code projects the states on free atoms' orbitals, made orthogonal by Löwdin's method, and our own script averages over energy, so counts and shares are approximate.", "A shell's centre is the mean energy of the middle 80% of its filled states, over all its element's atoms, and its marks are the means around their 10% and 90% points. Its count includes its share of the bonds, so a formally empty shell has one too.", "What a shell has below the lowest energy that is counted, as in the 2s bands of N, O and F, is left out, so its count can be short.", "Energies are from the valence-band top, and states are counted down to −12 eV, or −17 for Cs 5p and Bi 6s. A shell may have gaps between its marks, so its centre is a mean and needn't be a level. Weight in a distant band can pull a mark far out, and the centre too.", "The shares of the highest filled and the lowest empty state are means over any states that are degenerate with them. Those within 0.3 eV can differ, since a flatter band nearby can outweigh that state.", "The rest of the states lies in shells that aren't named, such as most elements' outer s, or in no orbital, as between the atoms. Most metals' empty p shells aren't projected on, so their neighbours' counts and shares take in part of that weight.", "The empty d shell of Cs isn't projected on, so the other atoms' shares take in part of that weight.", "These states are calculated without spin–orbit coupling, which would split Bi 6p and Cs 5p.", "The remaining notes are on the crystal's structure and ground state.", "With spin–orbit coupling a gap in r²SCAN is usually too narrow, so it needn't be nearer the real one than the gap without."], "caution": "The crystal's structure or ground state is in some doubt; see the notes after the results.", "structure": {"cell": {"a": 8.393, "b": 25.449, "c": 10.475, "beta": 109.98}, "sites": [["Cs", "4e", 0, 0.0606, 0.25], ["Cs", "8f", 0.1106, 0.4405, 0.9434], ["Cs", "8f", 0.121, 0.1879, 0.948], ["Bi", "4e", 0, 0.3043, 0.25], ["Mo", "8f", 0.2094, 0.3122, 0.6386], ["Mo", "8f", 0.2247, 0.0725, 0.6468], ["O", "8f", 0.0027, 0.0753, 0.5799], ["O", "8f", 0.0268, 0.31, 0.4829], ["O", "8f", 0.1084, 0.1792, 0.4024], ["O", "8f", 0.1918, 0.363, 0.7453], ["O", "8f", 0.1893, 0.3658, 0.2648], ["O", "8f", 0.1996, 0.4388, 0.4862], ["O", "8f", 0.2119, 0.4809, 0.2419], ["O", "8f", 0.2284, 0.2511, 0.727]], "relaxed_in": "r²SCAN", "starting_structure": "a calculated one from the Materials Project"}, "values": {"filled_shells": {"Cs 5p": {"electrons_per_atom": 5.9, "centre_eV": -6.04, "lower_mark_eV": -6.7, "upper_mark_eV": -4.9}, "Bi 6s": {"electrons_per_atom": 1.8, "centre_eV": -7.71, "lower_mark_eV": -9.0, "upper_mark_eV": -0.6}, "Bi 6p": {"electrons_per_atom": 1.2, "centre_eV": -3.56, "lower_mark_eV": -4.6, "upper_mark_eV": -1.3}, "Mo 4d": {"electrons_per_atom": 3.5, "centre_eV": -3.41, "lower_mark_eV": -4.3, "upper_mark_eV": -2.9}, "O 2p": {"electrons_per_atom": 4.8, "centre_eV": -1.81, "lower_mark_eV": -3.8, "upper_mark_eV": -0.6}}, "shares_within_0.3_eV_of_the_valence_band_top_percent": {"O 2p": 81, "Bi 6s": 11, "Mo 4d": 2, "Bi 6p": 2, "the rest": 5}, "shares_within_0.3_eV_of_the_conduction_band_bottom_percent": {"Mo 4d": 44, "O 2p": 24, "Bi 6p": 21, "the rest": 10}, "shares_of_the_highest_filled_state_percent": {"O 2p": 80, "Bi 6s": 13, "Mo 4d": 1, "Bi 6p": 1, "the rest": 5}, "shares_of_the_lowest_empty_state_percent": {"Mo 4d": 44, "Bi 6p": 24, "O 2p": 22, "the rest": 10}}, "ground_state": {"method": "r²SCAN", "program": "our DFT code", "energy_above_hull_meV_per_atom": 0, "magnetic_order": "none"}, "notes_on_the_results": {"notes": ["The highest energy at which Cs 5p holds most of the states is −5.46 eV, and the next band begins 0.85 eV above that.", "The remaining notes are on the crystal's structure and ground state.", "The ground state's band edges weren't searched for again with spin–orbit coupling, so its gap with that may be too wide.", "Without spin–orbit coupling, a wide gap in r²SCAN of an oxide of Bi is typically within about 10% of the measured edge of absorption."]}, "run_times": {"this_property": ["Our DFT code, r²SCAN single point with density of states (52 atoms, 48 k-points, 384-point k-mesh for the density of states): 9.2 min on 16 vCPUs (AMD EPYC)."]}}